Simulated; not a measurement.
{"formula": "Cr5Se6", "space_group": "P-31c", "property": "Bader charges", "method": {"name": "r²SCAN, with Bader's analysis of the density", "program": "our DFT code", "known_error": "In our tests on over 100 crystals, our DFT code's and VASP's mean charges of an element differed by 0.01 e in the median, and by about 0.3 e at most, in perchlorates, where our DFT code's match a calculation with all the electrons."}, "notes": ["Sites are numbered by element in the order of the structure's list, and are given only where an element's atoms differ by 0.05 e or more.", "A Bader charge is not an oxidation state: in a salt it's usually smaller, and in an alloy it also counts how the atoms share the space.", "Our own script averages the atoms' charges, and gives any maximum of the density on a bond between two like atoms of a non-metal or metalloid to those atoms.", "Electrons between the atoms, as in an electride, count as an atom's unless the density has a maximum there.", "The remaining notes are on the crystal's structure and ground state.", "Without a U, r²SCAN can turn an insulating sulfide or selenide with moments into a metal, as r²SCAN did GaV₄S₈ in our tests, though most such metals had no gap in HSE06 either.", "r²SCAN can give a metal moments that are too large, or that the real one lacks, and can choose the wrong order.", "r²SCAN's large moments on Cr made several metals' volumes over 5% too large in our tests.", "r²SCAN puts the magnetic metals Cr, Fe and Co too low in energy beside many of their compounds, so this crystal's energy above the hull may be too high."], "caution": "The crystal's structure or ground state is in some doubt; see the notes after the results.", "structure": {"cell": {"a": 6.43, "c": 12.176}, "sites": [["Cr", "2a", 0, 0, 0.25], ["Cr", "2b", 0, 0, 0], ["Cr", "2c", "1/3", "2/3", 0.25], ["Cr", "4f", "1/3", "2/3", 0.5096], ["Se", "12i", 0.0107, 0.3375, 0.1205]], "relaxed_in": "r²SCAN", "starting_structure": "a guess, made by putting other elements into another crystal's structure, and relaxing or resizing it with learned potentials"}, "values": {"mean_charges_e": {"Cr": 1.17, "Se": -0.97}, "charges_of_unlike_sites_e": {"Cr1": 1.11, "Cr2": 1.18, "Cr3": 1.15, "Cr4": 1.19}, "mean_basin_volumes_Å3": {"Cr": 11.5, "Se": 26.8}}, "ground_state": {"method": "r²SCAN", "program": "our DFT code", "energy_above_hull_meV_per_atom": 3, "magnetic_order": "ferromagnetic"}, "notes_on_the_results": {"notes": ["The remaining notes are on the crystal's structure and ground state.", "The Cr ions lie on a symmetry axis and, by a rough count from the net moment, may have their d level partly filled, and no run started from a Jahn–Teller distortion that alternates from ion to ion. So r²SCAN could have missed a gap that needs such a distortion, or an order of the orbitals or charges."]}, "run_times": {"this_property": ["Our DFT code, r²SCAN single point with Bader charges (22 atoms, 256 k-points, spin-polarised): 87 s on 16 vCPUs (Intel Xeon)."]}}